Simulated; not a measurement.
{"formula": "Ba2Sn", "space_group": "Pnma", "property": "surface energy and band edges", "of": {"face": "(1 0 0)", "termination": "Ba, with Ba at 1.53 Å beneath it as cut"}, "method": {"name": "r²SCAN on a slab, with HSE06 for the band edges that are marked so", "program": "dft", "known_error": "In our tests on ten faces, ionisation energies were on average 0.4 eV off in HSE06 and 0.8 in r²SCAN, and up to 1.1 and 1.7 too low (MgO), and seven faces' affinities 0.3 and 0.4 eV off on average, and up to 0.9 and 1.2; the surface energy is untested."}, "notes": ["The cut isn't flat, but goes round some atoms.", "The cut breaks 13.2 Ba–Sn (3.57 to 4.20 Å) bonds per nm², besides 16.5 Ba–Ba (4.18 to 4.67 Å) contacts, for the two new faces together.", "The slab is bare and stoichiometric. A learned potential (PET-OMat) chose its cut and starting positions, from which r²SCAN relaxed it, with its middle held. A reconstruction may have been missed.", "The values leave out spin–orbit coupling."], "caution": "Some of these results are doubtful; see the notes after them.", "values": {"surface_energy_J_per_m2": 0.55, "ionisation_energy_eV": 1.88, "electron_affinity_eV": 1.63, "ionisation_energy_hse06_eV": 1.97, "electron_affinity_hse06_eV": 1.6, "gap_at_face_eV": 0.25, "tensile_surface_stress_averaged_over_directions_N_per_m": 0.6, "outer_atoms_move_out_from_slab_middle_A": {"Ba": -0.6}}, "structure": {"cell": {"a": 8.816, "b": 5.672, "c": 10.656}, "sites": [["Ba", "4c", 0.0202, 0.25, 0.178], ["Ba", "4c", 0.1533, 0.25, 0.5795], ["Sn", "4c", 0.2491, 0.25, 0.8975]], "relaxed_in": "r²SCAN", "starting_structure": "a calculated one from the Materials Project", "slab": {"atoms": 36, "thickness_A": 26.4, "surface_cell": {"a": 5.67, "b": 10.66, "gamma": 90.0}}}, "ground_state": {"method": "r²SCAN", "program": "dft", "energy_above_hull_meV_per_atom": 0, "magnetic_order": "none"}, "notes_on_the_results": {"notes": ["Relaxing moves Ba atoms by up to 1.1 Å, so the values are of a face that has rearranged, and may no longer end as it was cut.", "Another cut of this face gives 0.49 J/m².", "The remaining notes are on the crystal's structure and ground state.", "In r²SCAN, a gap as narrow as this crystal's is often half the real one, or less."]}, "run_times": {"this_property": ["The learned potential PET-OMat, first guess at the structure, which DFT may not use (12 atoms): 13 s on 4 vCPUs (AMD EPYC).", "The learned potential PET-OMat, screening and relaxations of candidate slabs, 3 runs (at most 128 atoms): from 41 s (1 face) to 3.0 min (13 faces) on 16 vCPUs, summing to 4.4 min.", "r²SCAN relaxation in a fixed cell, 8 runs (cell with vacuum): from 19 s (12 atoms, 12 k-points, 5 steps) to 47 s (36 atoms, 12 k-points, 5 steps) on 16 vCPUs (AMD EPYC), summing to 4.6 min.", "r²SCAN single point, 8 runs: from 15 s (12 atoms, 60 k-points) to 37 s (12 atoms, 20 k-points, cell with vacuum) on 4 vCPUs (AMD EPYC), summing to 3.4 min.", "r²SCAN single point, 7 runs (cell with vacuum): from 16 s (24 atoms, 15 k-points) to 33 s (24 atoms, 20 k-points) on 16 vCPUs (AMD EPYC), summing to 2.5 min.", "r²SCAN single point with band energies, 4 runs (cell with vacuum): from 46 s (36 atoms, 15 k-points, bands at 18 k-points) to 64 s (24 atoms, 20 k-points, bands at 22 k-points) on 16 vCPUs (AMD EPYC), summing to 3.6 min.", "r²SCAN single point with band energies, 2 runs (12 atoms, bands at 1 k-point): 13 s (45 k-points) and 18 s (54 k-points) on 4 vCPUs (AMD EPYC).", "HSE06 single point with band energies, 2 runs (12 atoms, 45 k-points): 28 s (bands at 3 k-points) and 34 s (bands at 7 k-points) on 32 vCPUs (AMD EPYC).", "HSE06 single point, 4 runs (6 k-points, cell with vacuum): from 28 s (12 atoms) to 79 s (24 atoms) on 16 vCPUs (AMD EPYC), summing to 4.2 min.", "Together these used 6.0 vCPU-hours.", "These runs were for 4 cuts of its faces together."]}}